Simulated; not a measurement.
{"formula": "MgRhSi", "space_group": "P4/nmm", "property": "electric field gradients and quadrupole couplings", "method": {"name": "r²SCAN", "program": "dft", "known_error": "In our tests on 74 crystals, 83 quadrupole couplings of various elements lay typically 10% from the measured ones, and within 25% four times in five, though small ones can be far off."}, "notes": ["The gradients are for atoms at rest. Vzz is the tensor's principal value of largest size. A coupling is the size of eQVzz/h, for the isotope's tabulated quadrupole moment Q (Stone, IAEA, INDC(NDS)-0833, 2021)."], "caution": "Some of these results are doubtful; see the notes after them.", "values": {"sites": {"Mg": {"Vzz_1e21_V_per_m2": -1.5, "asymmetry": 0.0, "Vzz_axis": "along c (towards a neighbouring Si)", "isotope": "25Mg", "quadrupole_coupling_size_MHz": 7.2, "highest_NQR_line_MHz": 2.16}, "Rh": {"Vzz_1e21_V_per_m2": 1.13, "asymmetry": 0.0}, "Si": {"Vzz_1e21_V_per_m2": -1.91, "asymmetry": 0.0}}}, "structure": {"origin_choice": 2, "cell": {"a": 3.998, "c": 6.109}, "sites": [["Mg", "2c", 0.25, 0.25, 0.3298], ["Rh", "2a", 0.75, 0.25, 0], ["Si", "2c", 0.25, 0.25, 0.7782]], "relaxed_in": "r²SCAN", "starting_structure": "a calculated one from the Open Quantum Materials Database"}, "ground_state": {"method": "r²SCAN", "program": "dft", "energy_above_hull_meV_per_atom": 79, "magnetic_order": "none"}, "notes_on_the_results": {"notes": ["At Rh and Si, a coarser mesh of k-points may change the gradient by up to a quarter, or by 0.04 × 10²¹ V/m² where it is small.", "The remaining notes are on the crystal's structure and ground state.", "The crystal lies 79 meV per atom above another structure of this formula, one from OQMD in space group Pnma."]}, "run_times": {"this_property": ["r²SCAN single point with electric field gradients (6 atoms, 4,046 k-points): 5 s on 16 vCPUs (AMD EPYC).", "r²SCAN single point with electric field gradients (6 atoms, 1,792 k-points): 22 s on 4 vCPUs (Intel Xeon).", "Together these used 2.8 vCPU-minutes."]}}